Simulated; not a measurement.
{"formula": "Zr8Fe2Zn", "space_group": "C2/m", "property": "Bader charges", "method": {"name": "r²SCAN, with Bader's analysis of the density", "program": "our DFT code", "known_error": "In our tests on over 100 crystals, our DFT code's and VASP's mean charges of an element differed by 0.01 e in the median, and by about 0.3 e at most, in perchlorates, where our DFT code's match a calculation with all the electrons."}, "notes": ["Sites are numbered by element in the order of the structure's list, and are given only where an element's atoms differ by 0.05 e or more.", "A Bader charge is not an oxidation state: in a salt it's usually smaller, and in an alloy it also counts how the atoms share the space.", "Our own script averages the atoms' charges, and gives any maximum of the density on a bond between two like atoms of a non-metal or metalloid to those atoms.", "Electrons between the atoms, as in an electride, count as an atom's unless the density has a maximum there.", "The remaining notes are on the crystal's structure and ground state.", "r²SCAN puts the magnetic metals Cr, Fe and Co too low in energy beside many of their compounds, so one that has been made can seem unstable, most of all where that element is among its competing phases.", "r²SCAN can give a metal moments that are too large, or that the real one lacks, and can choose the wrong order."], "structure": {"cell": {"a": 15.387, "b": 4.532, "c": 7.017, "beta": 115.67}, "sites": [["Zr", "4i", 0.0944, 0, 0.465], ["Zr", "4i", 0.1834, 0, 0.9738], ["Zr", "4i", 0.3187, 0, 0.7143], ["Zr", "4i", 0.454, 0, 0.2446], ["Fe", "4i", 0.3109, 0, 0.3593], ["Zn", "2a", 0, 0, 0]], "relaxed_in": "r²SCAN", "starting_structure": "a calculated one from the Alexandria database"}, "values": {"mean_charges_e": {"Zr": 0.66, "Fe": -1.91, "Zn": -1.47}, "charges_of_unlike_sites_e": {"Zr1": 0.65, "Zr2": 0.54, "Zr3": 0.82, "Zr4": 0.64}, "mean_basin_volumes_Å3": {"Zr": 19.0, "Fe": 21.7, "Zn": 25.1}}, "ground_state": {"method": "r²SCAN", "program": "our DFT code", "energy_above_hull_meV_per_atom": 122, "magnetic_order": "antiferromagnetic"}, "run_times": {"this_property": ["Our DFT code, r²SCAN single point with Bader charges (22 atoms, 216 k-points, spin-polarised): 3.9 min on 16 vCPUs (Intel Xeon)."]}}